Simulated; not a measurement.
{"material": "amorphous HfSiO₄ on Si", "family": "amorphous insulators on silicon, germanium and other cubic channels", "design": {"channel": "Si", "host": "Hf", "guest": "Si", "share": 0.5, "nitrogen": 0}, "what": "one periodic stack of amorphous HfSiO₄ and Si(001), with two interfaces", "formula": "Hf20O96Si108", "method": "A stack is periodic, with two abrupt interfaces on Si(001), and has no native oxide, interlayer, hydrogen or fixed charge. The insulator has just enough extra anions to take the electrons of the faces' cut bonds. The insulator was melted and quenched between the faces by the learned potential PET-MAD, with every mass set to 25 u, under restraints that keep the channel whole, its back bonds free of anions, the anions apart and the film unpolarised. Then r²SCAN relaxed it for up to about eight steps at one k-point, with the channel's inner planes held, and lined up the two sides by the potentials at their atoms. The insulator's edges are medians over 6 cells of the glass alone, which PET-MAD quenched and r²SCAN relaxed. They are from PBE0 with 1/ε∞ of exact exchange, in one snapshot of PET-MAD's zero-point and 300 K vibrations. The channel's edges are HSE06's at r²SCAN's lattice, with the valence edge raised as spin–orbit coupling raises r²SCAN's. The code is our DFT code, but for the channel's lattice and spin–orbit shift and the glass's ε∞, which are VASP's.", "check_against_measurements": {"summary": "This method failed its check, against internal photoemission from one group on 12 channels and photoemission from seven groups on silicon. Between channels, a change in the insulator's conduction edge over the channel's valence edge was 0.68 eV off (root mean square), where 0.5 was allowed and predicting no change gives 0.70. A change of insulator was 0.69 eV off for electrons, against 0.64, and 0.87 for holes, against 0.92. Without silica, both were about twice as far off as predicting no change. Against internal photoemission, the conduction edges of insulators other than silica lay 0.5 eV too low on silicon, on average, and 0.5 eV too high on germanium. Barriers for holes were 0.7 eV too high on average, and Al₂O₃'s and HfO₂'s on silicon 0.9 to 2.3 eV too high. Nine of the alloy channels weren't compared, SiGe among them. The channel's gap, which the barrier for electrons subtracts, is unchecked, as are the density, the permittivity and the bonds.", "properties": {}}, "caveats": ["The potential feels no long-range field, and it sets where the ions near the interface end up, and so the interface's dipole. Melting eight pairs again in r²SCAN moved their mean barriers by up to 0.7 eV, and the standard errors leave that out.", "A stack has a gap if r²SCAN gives it over 0.3 eV at its one k-point. The others are averaged in, and the mean is unsound if they are the majority.", "By our own rule, a cell is partly crystallised if its cations' strongest Bragg peak is over half a perfect crystal's. Glassy ones have 0.15 to 0.4 of it, and some lie between.", "The hybrid's gaps of these glasses can miss those of real films by about 2 eV either way. Silica's is 9.9 eV against a measured 8.9 (Afanas'ev and Stesmans, 2000)."], "against_photoemission": "This very pair wasn't compared. In the check's Si₀.₆Hf₀.₄O₂ on Si, the insulator's conduction edge over the channel's valence edge is 0.28 eV above one group's measured value, and the barrier for holes is 1.22 eV above one group's measured value. This design may miss by another amount.", "this_stack": {"electron_barrier_ev": 2.456, "hole_barrier_ev": 3.988, "r2scan_gap_at_one_k_point_ev": 0.719}, "mean_of_all_stacks": {"electron_barrier_ev": 2.075, "hole_barrier_ev": 4.368, "percent_with_a_gap": 100.0}, "partly_crystallised": false, "strongest_bragg_peak_of_the_cations": 0.149, "mean_atom_of_the_channel_faces": {"bonds_to_insulator_anions": 1.938, "bonds_to_insulator_cations": 0.0, "bonds_along_the_face": 0.0, "share_with_under_four_bonds": 0.062}, "largest_force_left_ev_angstrom": 0.064, "quench_ps": 13.8, "structure_from_learned_potential": {"lattice_angstrom": [[10.88, 0.0, 0.0], [0.0, 10.88, 0.0], [0.0, 0.0, 32.598]], "sites_fractional": [["Si", 0.009, 0.0317, 0.4188], ["Si", 0.2261, 0.2323, 0.4116], ["Si", 0.0072, 0.5392, 0.4224], ["Si", 0.2201, 0.7204, 0.4042], ["Si", 0.5398, 0.0382, 0.4256], ["Si", 0.7494, 0.24, 0.4157], ["Si", 0.5407, 0.5103, 0.4265], ["Si", 0.7363, 0.7307, 0.4192], ["Si", 0.1131, 0.3851, 0.3787], ["Si", 0.3854, 0.1265, 0.3786], ["Si", 0.1183, 0.8843, 0.3762], ["Si", 0.3879, 0.614, 0.3803], ["Si", 0.6309, 0.3779, 0.3765], ["Si", 0.8743, 0.1249, 0.3722], ["Si", 0.6268, 0.8812, 0.3812], ["Si", 0.873, 0.6299, 0.3746], ["Si", 0.0, 0.2553, 0.3337], ["Si", 0.2563, 0.0021, 0.3353], ["Si", 0.9999, 0.7523, 0.3336], ["Si", 0.2493, 0.5002, 0.3362], ["Si", 0.5022, 0.2535, 0.3349], ["Si", 0.7478, 0.9959, 0.3342], ["Si", 0.5013, 0.7535, 0.3372], ["Si", 0.7524, 0.5006, 0.3336], ["Si", 0.125, 0.125, 0.292], ["Si", 0.375, 0.375, 0.292], ["Si", 0.125, 0.625, 0.292], ["Si", 0.375, 0.875, 0.292], ["Si", 0.625, 0.125, 0.292], ["Si", 0.875, 0.375, 0.292], ["Si", 0.625, 0.625, 0.292], ["Si", 0.875, 0.875, 0.292], ["Si", 0.0, 0.0, 0.2503], ["Si", 0.25, 0.25, 0.2503], ["Si", 0.0, 0.5, 0.2503], ["Si", 0.25, 0.75, 0.2503], ["Si", 0.5, 0.0, 0.2503], ["Si", 0.75, 0.25, 0.2503], ["Si", 0.5, 0.5, 0.2503], ["Si", 0.75, 0.75, 0.2503], ["Si", 0.125, 0.375, 0.2086], ["Si", 0.375, 0.125, 0.2086], ["Si", 0.125, 0.875, 0.2086], ["Si", 0.375, 0.625, 0.2086], ["Si", 0.625, 0.375, 0.2086], ["Si", 0.875, 0.125, 0.2086], ["Si", 0.625, 0.875, 0.2086], ["Si", 0.875, 0.625, 0.2086], ["Si", 0.0, 0.25, 0.1669], ["Si", 0.25, 0.0, 0.1669], ["Si", 0.0, 0.75, 0.1669], ["Si", 0.25, 0.5, 0.1669], ["Si", 0.5, 0.25, 0.1669], ["Si", 0.75, 0.0, 0.1669], ["Si", 0.5, 0.75, 0.1669], ["Si", 0.75, 0.5, 0.1669], ["Si", 0.125, 0.125, 0.1252], ["Si", 0.375, 0.375, 0.1252], ["Si", 0.125, 0.625, 0.1252], ["Si", 0.375, 0.875, 0.1252], ["Si", 0.625, 0.125, 0.1252], ["Si", 0.875, 0.375, 0.1252], ["Si", 0.625, 0.625, 0.1252], ["Si", 0.875, 0.875, 0.1252], ["Si", 0.0033, 0.9964, 0.0832], ["Si", 0.248, 0.2532, 0.0816], ["Si", 0.0037, 0.4975, 0.082], ["Si", 0.2484, 0.7515, 0.0825], ["Si", 0.4989, 0.0046, 0.0818], ["Si", 0.7533, 0.2471, 0.0834], ["Si", 0.4954, 0.5048, 0.0866], ["Si", 0.7424, 0.7606, 0.0868], ["Si", 0.1279, 0.376, 0.0356], ["Si", 0.3762, 0.1309, 0.0388], ["Si", 0.1218, 0.8687, 0.0387], ["Si", 0.3836, 0.6328, 0.043], ["Si", 0.6182, 0.3767, 0.0484], ["Si", 0.883, 0.1245, 0.0418], ["Si", 0.6316, 0.8848, 0.0411], ["Si", 0.8698, 0.6361, 0.0499], ["Si", 0.0227, 0.2178, 0.9963], ["Si", 0.2335, 0.0146, 0.0003], ["Si", 0.9635, 0.7606, 0.001], ["Si", 0.2824, 0.4944, 0.0008], ["Si", 0.4876, 0.285, 0.0011], ["Si", 0.7787, 0.9876, 0.9989], ["Si", 0.5312, 0.7372, 0.0014], ["Si", 0.725, 0.5267, 0.0141], ["Si", 0.8582, 0.6753, 0.662], ["Si", 0.0883, 0.3909, 0.7548], ["Hf", 0.6412, 0.13, 0.9116], ["O", 0.3259, 0.2812, 0.8086], ["Si", 0.3867, 0.2228, 0.5585], ["O", 0.3385, 0.8919, 0.6443], ["O", 0.3113, 0.971, 0.7179], ["O", 0.783, 0.1632, 0.7558], ["O", 0.8178, 0.8095, 0.6465], ["O", 0.3574, 0.3405, 0.8959], ["O", 0.6819, 0.5225, 0.9056], ["O", 0.1603, 0.1296, 0.5126], ["O", 0.2991, 0.1338, 0.6652], ["Hf", 0.7172, 0.4368, 0.8476], ["Hf", 0.71, 0.958, 0.6572], ["Hf", 0.2282, 0.3466, 0.8545], ["Si", 0.8116, 0.3071, 0.7539], ["O", 0.1131, 0.9757, 0.6685], ["O", 0.8362, 0.3065, 0.4489], ["O", 0.8622, 0.3705, 0.8901], ["Si", 0.2903, 0.2266, 0.7643], ["O", 0.1578, 0.7869, 0.8986], ["Si", 0.8085, 0.4974, 0.5877], ["O", 0.3547, 0.5399, 0.7774], ["Si", 0.4161, 0.9157, 0.9341], ["O", 0.9939, 0.9491, 0.7674], ["O", 0.6021, 0.5594, 0.7522], ["O", 0.9586, 0.0108, 0.4636], ["Si", 0.9079, 0.6913, 0.8439], ["O", 0.865, 0.0346, 0.688], ["O", 0.4943, 0.0351, 0.9236], ["O", 0.4847, 0.7683, 0.6991], ["O", 0.9846, 0.6668, 0.9629], ["O", 0.5015, 0.9939, 0.4709], ["Hf", 0.8506, 0.5304, 0.9282], ["Si", 0.4492, 0.0497, 0.7241], ["Si", 0.6596, 0.5059, 0.7087], ["O", 0.1261, 0.1244, 0.4202], ["O", 0.8122, 0.7686, 0.4593], ["O", 0.7344, 0.3813, 0.7191], ["O", 0.1978, 0.1139, 0.772], ["O", 0.8948, 0.1882, 0.5316], ["Si", 0.2483, 0.8284, 0.863], ["O", 0.3806, 0.8558, 0.8887], ["O", 0.7174, 0.0304, 0.8675], ["O", 0.4133, 0.0911, 0.5385], ["O", 0.5117, 0.717, 0.7978], ["O", 0.4921, 0.9706, 0.764], ["Si", 0.118, 0.6576, 0.7117], ["O", 0.5428, 0.5165, 0.8318], ["O", 0.0312, 0.6878, 0.8166], ["O", 0.4322, 0.6715, 0.6255], ["O", 0.3066, 0.713, 0.8369], ["Hf", 0.1249, 0.6152, 0.9169], ["Si", 0.2005, 0.269, 0.5007], ["O", 0.9393, 0.5357, 0.4673], ["O", 0.5189, 0.4472, 0.4702], ["O", 0.7154, 0.9024, 0.7949], ["O", 0.7164, 0.354, 0.5231], ["O", 0.4823, 0.6068, 0.5389], ["O", 0.2924, 0.3789, 0.6465], ["O", 0.2936, 0.9526, 0.9592], ["O", 0.6279, 0.8073, 0.868], ["O", 0.9958, 0.8415, 0.524], ["Si", 0.4558, 0.8013, 0.651], ["O", 0.6304, 0.6256, 0.9903], ["O", 0.3193, 0.3195, 0.5275], ["O", 0.6158, 0.299, 0.8813], ["O", 0.9495, 0.6389, 0.889], ["O", 0.449, 0.587, 0.9085], ["Si", 0.525, 0.0063, 0.5211], ["Si", 0.2366, 0.2431, 0.6376], ["O", 0.7459, 0.7484, 0.5457], ["O", 0.645, 0.1437, 0.4332], ["O", 0.5483, 0.0329, 0.6878], ["Hf", 0.1689, 0.9377, 0.7697], ["O", 0.3961, 0.4003, 0.983], ["O", 0.8013, 0.5951, 0.8314], ["O", 0.959, 0.3285, 0.745], ["O", 0.0891, 0.23, 0.6427], ["O", 0.0805, 0.3539, 0.504], ["O", 0.5605, 0.2659, 0.9575], ["Hf", 0.7431, 0.2035, 0.5657], ["O", 0.0133, 0.0232, 0.5855], ["O", 0.4134, 0.1874, 0.7391], ["O", 0.7742, 0.3576, 0.7985], ["O", 0.8863, 0.5279, 0.5443], ["O", 0.9597, 0.2345, 0.9509], ["O", 0.632, 0.6283, 0.4326], ["O", 0.2338, 0.622, 0.6837], ["Hf", 0.3744, 0.5312, 0.6611], ["O", 0.2668, 0.2826, 0.4559], ["O", 0.7769, 0.0867, 0.6166], ["Hf", 0.8985, 0.3729, 0.5023], ["O", 0.0334, 0.4483, 0.9311], ["O", 0.2843, 0.2028, 0.593], ["Hf", 0.1839, 0.6005, 0.8018], ["O", 0.6491, 0.078, 0.5339], ["Hf", 0.5541, 0.4435, 0.5316], ["O", 0.4869, 0.808, 0.9593], ["Si", 0.2587, 0.991, 0.6702], ["O", 0.7531, 0.6116, 0.6925], ["Hf", 0.5813, 0.7266, 0.569], ["Hf", 0.489, 0.6954, 0.8636], ["O", 0.8721, 0.874, 0.9866], ["Si", 0.7282, 0.8964, 0.8454], ["O", 0.8619, 0.8311, 0.8518], ["Hf", 0.8852, 0.7093, 0.5117], ["O", 0.7206, 0.8746, 0.7174], ["O", 0.092, 0.5373, 0.7421], ["O", 0.1681, 0.7491, 0.7488], ["O", 0.8128, 0.3522, 0.5982], ["O", 0.5143, 0.2959, 0.5695], ["Si", 0.9908, 0.3177, 0.9108], ["O", 0.8068, 0.454, 0.9805], ["O", 0.0876, 0.2582, 0.8801], ["O", 0.5155, 0.8715, 0.5404], ["O", 0.5369, 0.4831, 0.6821], ["O", 0.8723, 0.5811, 0.6238], ["O", 0.2046, 0.9244, 0.8294], ["Si", 0.4956, 0.5693, 0.7866], ["Hf", 0.983, 0.0813, 0.6395], ["Hf", 0.0106, 0.0312, 0.5245], ["O", 0.1321, 0.1175, 0.9871], ["O", 0.9902, 0.6861, 0.6883], ["O", 0.2355, 0.5753, 0.9628], ["Hf", 0.8319, 0.9934, 0.7479], ["O", 0.2086, 0.3239, 0.7364], ["O", 0.7331, 0.0609, 0.9588], ["O", 0.1912, 0.5286, 0.8649], ["O", 0.6641, 0.5372, 0.5798], ["O", 0.1249, 0.636, 0.4303], ["Hf", 0.5048, 0.4138, 0.9172], ["O", 0.1153, 0.418, 0.8035], ["O", 0.5777, 0.8483, 0.6261], ["Hf", 0.5783, 0.8215, 0.7506]]}, "structure_after_r2scan": {"lattice_angstrom": [[10.88, 0.0, 0.0], [0.0, 10.88, 0.0], [0.0, 0.0, 32.598]], "sites_fractional": [["Si", 0.0087, 0.0229, 0.4157], ["Si", 0.2231, 0.2267, 0.4114], ["Si", 0.0034, 0.5311, 0.4212], ["Si", 0.2156, 0.7118, 0.4031], ["Si", 0.5394, 0.03, 0.4215], ["Si", 0.7465, 0.2326, 0.4133], ["Si", 0.5357, 0.5048, 0.4234], ["Si", 0.7318, 0.724, 0.417], ["Si", 0.1119, 0.38, 0.3785], ["Si", 0.3834, 0.1242, 0.3783], ["Si", 0.119, 0.8783, 0.3748], ["Si", 0.3863, 0.6109, 0.3795], ["Si", 0.6298, 0.3737, 0.3756], ["Si", 0.8734, 0.1194, 0.3711], ["Si", 0.6269, 0.8763, 0.379], ["Si", 0.871, 0.6248, 0.3739], ["Si", 0.9983, 0.2524, 0.3332], ["Si", 0.2553, 0.0005, 0.3347], ["Si", 0.9972, 0.7483, 0.3329], ["Si", 0.2459, 0.4976, 0.3357], ["Si", 0.5004, 0.251, 0.3343], ["Si", 0.7465, 0.9936, 0.3328], ["Si", 0.4994, 0.7507, 0.3361], ["Si", 0.7502, 0.4976, 0.3328], ["Si", 0.125, 0.125, 0.292], ["Si", 0.375, 0.375, 0.292], ["Si", 0.125, 0.625, 0.292], ["Si", 0.375, 0.875, 0.292], ["Si", 0.625, 0.125, 0.292], ["Si", 0.875, 0.375, 0.292], ["Si", 0.625, 0.625, 0.292], ["Si", 0.875, 0.875, 0.292], ["Si", 0.0, 0.0, 0.2503], ["Si", 0.25, 0.25, 0.2503], ["Si", 0.0, 0.5, 0.2503], ["Si", 0.25, 0.75, 0.2503], ["Si", 0.5, 0.0, 0.2503], ["Si", 0.75, 0.25, 0.2503], ["Si", 0.5, 0.5, 0.2503], ["Si", 0.75, 0.75, 0.2503], ["Si", 0.125, 0.375, 0.2086], ["Si", 0.375, 0.125, 0.2086], ["Si", 0.125, 0.875, 0.2086], ["Si", 0.375, 0.625, 0.2086], ["Si", 0.625, 0.375, 0.2086], ["Si", 0.875, 0.125, 0.2086], ["Si", 0.625, 0.875, 0.2086], ["Si", 0.875, 0.625, 0.2086], ["Si", 0.0, 0.25, 0.1669], ["Si", 0.25, 0.0, 0.1669], ["Si", 0.0, 0.75, 0.1669], ["Si", 0.25, 0.5, 0.1669], ["Si", 0.5, 0.25, 0.1669], ["Si", 0.75, 0.0, 0.1669], ["Si", 0.5, 0.75, 0.1669], ["Si", 0.75, 0.5, 0.1669], ["Si", 0.125, 0.125, 0.1252], ["Si", 0.375, 0.375, 0.1252], ["Si", 0.125, 0.625, 0.1252], ["Si", 0.375, 0.875, 0.1252], ["Si", 0.625, 0.125, 0.1252], ["Si", 0.875, 0.375, 0.1252], ["Si", 0.625, 0.625, 0.1252], ["Si", 0.875, 0.875, 0.1252], ["Si", 0.0029, 0.9959, 0.0828], ["Si", 0.2485, 0.2518, 0.0812], ["Si", 0.0039, 0.4969, 0.0818], ["Si", 0.2488, 0.7507, 0.0821], ["Si", 0.4996, 0.0032, 0.0814], ["Si", 0.7532, 0.2469, 0.0831], ["Si", 0.4959, 0.5037, 0.0859], ["Si", 0.7442, 0.7585, 0.0862], ["Si", 0.1272, 0.3738, 0.0347], ["Si", 0.3755, 0.1279, 0.0378], ["Si", 0.1207, 0.8668, 0.038], ["Si", 0.3816, 0.6304, 0.0417], ["Si", 0.6179, 0.3746, 0.0469], ["Si", 0.8803, 0.1219, 0.0408], ["Si", 0.6304, 0.8818, 0.0402], ["Si", 0.8701, 0.6332, 0.0485], ["Si", 0.0228, 0.2135, 0.9961], ["Si", 0.2318, 0.0121, 0.999], ["Si", 0.963, 0.7585, 0.9996], ["Si", 0.2821, 0.4909, 0.9991], ["Si", 0.4865, 0.2816, 0.9999], ["Si", 0.7782, 0.9828, 0.9978], ["Si", 0.5296, 0.7343, 0.0003], ["Si", 0.7235, 0.5256, 0.0126], ["Si", 0.8458, 0.6533, 0.6601], ["Si", 0.0784, 0.3797, 0.7537], ["Hf", 0.6372, 0.1214, 0.9104], ["O", 0.3081, 0.2573, 0.8065], ["Si", 0.3859, 0.1937, 0.5549], ["O", 0.3268, 0.8727, 0.6417], ["O", 0.2983, 0.9523, 0.7149], ["O", 0.7807, 0.1473, 0.7529], ["O", 0.8053, 0.7873, 0.6441], ["O", 0.3558, 0.3339, 0.892], ["O", 0.6766, 0.5133, 0.9025], ["O", 0.1506, 0.1153, 0.5114], ["O", 0.2875, 0.1154, 0.6636], ["Hf", 0.7129, 0.4233, 0.8453], ["Hf", 0.6994, 0.9374, 0.6541], ["Hf", 0.2211, 0.3354, 0.8528], ["Si", 0.8028, 0.2921, 0.7509], ["O", 0.1009, 0.9585, 0.6637], ["O", 0.8355, 0.2963, 0.4468], ["O", 0.8576, 0.3613, 0.888], ["Si", 0.2747, 0.2103, 0.7611], ["O", 0.151, 0.7793, 0.8948], ["Si", 0.7936, 0.4763, 0.5853], ["O", 0.3455, 0.5227, 0.778], ["Si", 0.4109, 0.9084, 0.9324], ["O", 0.984, 0.9279, 0.7631], ["O", 0.5907, 0.5224, 0.7503], ["O", 0.9555, 0.9977, 0.4602], ["Si", 0.9013, 0.6823, 0.8414], ["O", 0.8539, 0.0162, 0.6842], ["O", 0.4906, 0.0261, 0.9205], ["O", 0.4742, 0.7518, 0.6967], ["O", 0.9863, 0.6661, 0.9609], ["O", 0.5036, 0.9693, 0.4653], ["Hf", 0.8439, 0.5248, 0.9255], ["Si", 0.4338, 0.034, 0.7217], ["Si", 0.6491, 0.4829, 0.7059], ["O", 0.1233, 0.1181, 0.4188], ["O", 0.8061, 0.7589, 0.4578], ["O", 0.7267, 0.358, 0.7138], ["O", 0.1787, 0.0989, 0.7648], ["O", 0.8811, 0.17, 0.5282], ["Si", 0.2435, 0.8233, 0.8603], ["O", 0.3743, 0.8479, 0.8868], ["O", 0.7092, 0.0208, 0.8651], ["O", 0.4061, 0.0699, 0.5296], ["O", 0.508, 0.6975, 0.7929], ["O", 0.473, 0.9565, 0.7625], ["Si", 0.1082, 0.6403, 0.7091], ["O", 0.5375, 0.5028, 0.8302], ["O", 0.025, 0.6805, 0.8139], ["O", 0.4187, 0.6516, 0.6231], ["O", 0.3004, 0.7082, 0.8333], ["Hf", 0.1193, 0.6108, 0.9158], ["Si", 0.1927, 0.2553, 0.5011], ["O", 0.9358, 0.5234, 0.4662], ["O", 0.5118, 0.4381, 0.4666], ["O", 0.702, 0.8961, 0.7916], ["O", 0.7047, 0.3368, 0.5191], ["O", 0.4669, 0.5831, 0.5364], ["O", 0.2884, 0.3565, 0.6392], ["O", 0.2894, 0.9489, 0.9573], ["O", 0.6185, 0.7969, 0.8633], ["O", 0.9809, 0.8267, 0.5214], ["Si", 0.444, 0.7817, 0.6486], ["O", 0.6296, 0.6243, 0.9881], ["O", 0.3154, 0.3008, 0.5283], ["O", 0.6118, 0.2893, 0.8793], ["O", 0.9427, 0.6358, 0.887], ["O", 0.4449, 0.5792, 0.9055], ["Si", 0.5187, 0.9803, 0.5155], ["Si", 0.2321, 0.2194, 0.6324], ["O", 0.7293, 0.725, 0.5419], ["O", 0.641, 0.1377, 0.4314], ["O", 0.5364, 0.0127, 0.6866], ["Hf", 0.1587, 0.9214, 0.7669], ["O", 0.3956, 0.3967, 0.9806], ["O", 0.7987, 0.5818, 0.8286], ["O", 0.9497, 0.3185, 0.7428], ["O", 0.0841, 0.2101, 0.6351], ["O", 0.0736, 0.3408, 0.5057], ["O", 0.5567, 0.2576, 0.9559], ["Hf", 0.7252, 0.1828, 0.562], ["O", 0.9993, 0.0038, 0.5824], ["O", 0.3986, 0.1722, 0.736], ["O", 0.7615, 0.345, 0.7947], ["O", 0.8731, 0.51, 0.5428], ["O", 0.9558, 0.2323, 0.951], ["O", 0.6266, 0.6226, 0.4305], ["O", 0.2224, 0.5957, 0.6812], ["Hf", 0.3635, 0.5089, 0.6575], ["O", 0.2591, 0.2733, 0.4566], ["O", 0.7633, 0.0664, 0.613], ["Hf", 0.8906, 0.3566, 0.5014], ["O", 0.0271, 0.4447, 0.9282], ["O", 0.2904, 0.1648, 0.5907], ["Hf", 0.1763, 0.588, 0.8012], ["O", 0.6428, 0.0489, 0.53], ["Hf", 0.5405, 0.4213, 0.528], ["O", 0.4832, 0.8019, 0.9576], ["Si", 0.2461, 0.9721, 0.6673], ["O", 0.7412, 0.5924, 0.6913], ["Hf", 0.5661, 0.7043, 0.5658], ["Hf", 0.4804, 0.6848, 0.8601], ["O", 0.8716, 0.8704, 0.9842], ["Si", 0.7186, 0.8887, 0.8421], ["O", 0.852, 0.8221, 0.8468], ["Hf", 0.8744, 0.692, 0.5095], ["O", 0.7106, 0.8574, 0.7145], ["O", 0.0825, 0.5261, 0.7417], ["O", 0.16, 0.7376, 0.7437], ["O", 0.7996, 0.3305, 0.5945], ["O", 0.5173, 0.2614, 0.5654], ["Si", 0.9856, 0.3113, 0.9101], ["O", 0.8028, 0.4532, 0.9781], ["O", 0.0832, 0.2499, 0.88], ["O", 0.5008, 0.8471, 0.5357], ["O", 0.5275, 0.4645, 0.678], ["O", 0.8557, 0.5579, 0.6221], ["O", 0.2003, 0.9195, 0.8265], ["Si", 0.489, 0.5488, 0.7846], ["Hf", 0.9712, 0.0651, 0.6355], ["Hf", 0.9986, 0.0168, 0.5212], ["O", 0.1319, 0.1151, 0.9842], ["O", 0.9802, 0.6633, 0.6848], ["O", 0.2349, 0.5666, 0.9596], ["Hf", 0.8234, 0.9767, 0.7444], ["O", 0.1982, 0.3142, 0.7342], ["O", 0.7306, 0.0527, 0.9569], ["O", 0.1855, 0.5197, 0.8625], ["O", 0.6489, 0.5145, 0.5773], ["O", 0.1209, 0.629, 0.4292], ["Hf", 0.5009, 0.4059, 0.9154], ["O", 0.1056, 0.4048, 0.8023], ["O", 0.5646, 0.8287, 0.6229], ["Hf", 0.5663, 0.8131, 0.748]]}, "definitions": "The barrier for holes is the channel's valence edge less the insulator's, and that for electrons is the insulator's conduction edge less the channel's. By our own rule, the glass's valence edge passes over one filled level for every 20 anions, which in oxides usually puts it 0.2 to 0.7 eV under the highest, and with nitrogen can put it further. Its conduction edge passes over up to as many empty levels that are spread over fewer than ten atoms.", "run_times": ["r²SCAN and HSE06 on the channel's crystal in our DFT code (8 atoms): 26 s on 16 vCPUs (Intel Xeon).", "melt, quench and vibrations of the glass with PET-MAD, 6 runs (108 atoms): 848 to 2,033 s each on 4 vCPUs (AMD EPYC, Intel Xeon).", "r²SCAN relaxation of the glass in our DFT code, 6 runs (108 atoms): 125 to 521 s each on 16 vCPUs (AMD EPYC, Intel Xeon).", "levels of the glass in our DFT code, once with HSE06 and twice with dielectric-dependent PBE0, 6 runs (108 atoms): 339 to 556 s each on 16 vCPUs (AMD EPYC).", "melt and quench of the insulator on the channel with PET-MAD, 10 runs (224 atoms): 469 to 1,367 s each on 16 vCPUs (AMD EPYC, Intel Xeon).", "r²SCAN relaxation of the stack in our DFT code, 10 runs (224 atoms): 156 to 368 s each on 16 vCPUs (AMD EPYC, Intel Xeon)."]}